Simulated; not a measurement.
{"property": "adsorption energy", "adsorbate": "HfCp2Cl2", "adsorbate_name": "dichlorobis(cyclopentadienyl)hafnium", "adsorbate_formula": "C10H10Cl2Hf", "surface": "Mo(110), with half a layer of O in threefold hollows (2×1)", "series": ["Adsorption of compounds of Hf on Mo(110), with half a layer of O in threefold hollows (2×1), changing the ligands", "Adsorption of HfCp2Cl2 on metals with adsorbed O, changing the metal, with its usual cover of O", "Adsorption of HfCp2Cl2 on the metals, nitrides and oxides that meet in selective deposition, changing the surface"], "definition": "The energy of the slab with one adsorbate, less those of the relaxed clean slab and the free adsorbate, so that a negative one means binding. It has no zero-point, thermal or spin–orbit term.", "method": "Plane-wave PAW DFT, with a dipole correction and Gaussian smearing of 0.2 eV, extrapolated to none. r²SCAN+rVV10 relaxed the slabs at a cutoff of 570 eV with a Γ-centred 3×3 mesh. rev-vdW-DF2 and vdW-DF2 each relaxed the lowest structure and its references again, with no search of its own (so a looser form may be lower in it) and with the slab scaled to its own lattice, at 510 eV (570 for vdW-DF2). The free adsorbate is in a box, at Γ with 0.01 eV of smearing, relaxed from a conformer that the learned potential OrbMol chose. The DFT code's cutoffs are the middle of a smooth edge, and its single points have its search for lower electronic states. The slab's runs have no spin.", "slab": "The slab was cut from the bulk crystal, with 4 atomic layers. The lowest 2 are held at the bulk's places. Its cell has 64 Mo and 8 O, and one adsorbate on one side, which is 0.89 per nm².", "search": "The learned potential PET-MAD with D3 and another learned potential proposed poses from 240 starts and 48 further moves. DFT took a few steps in 14 trials, and went on to relax 4. The search was for the whole molecule, and didn't look for its reactions, whose products may lie much lower. A further search with PET-MAD, from 80 more starts, let the molecule's ligands slip on its metal, and DFT's trials include its best whole poses. Starts were put in contact, so a barrier may lie between the gas and a structure here.", "known_errors": "This sort of face wasn't checked against measurements. On others r²SCAN+rVV10 mostly bound small adsorbates too strongly, with mean errors of 23% for atoms, radicals and CO on bare metals, 31% for other molecules there and 41% on bare conducting compounds. Against the RPA on its own structures, on Cu, Ru, Mo and TiN, r²SCAN+rVV10 bound molecules more strongly by 0.42 eV on average (44%, in 38 cases), and atoms and radicals by 0.45 eV (12%, in 17). rev-vdW-DF2 did so by 21% and 13%. In 70 random cases, two searches that were at least as thorough as this one differed by over 0.05 eV in five (by up to 1.2 eV, or about 50%), and in a sixth only one of them found a minimum with the molecule whole. So a lower structure is missed in a few per cent or more. In 25 cases, 1.3 to 2 times the area moved the energy by 0.02 eV on average (1%), and 0.19 at most. On ten metallic faces two more held layers moved CO's and O's energies by 0.06 eV on average (2%), and by 0.13 at most.", "notes": ["The pattern of O is borrowed from W(110)."], "adsorption_energy_eV": {"r²SCAN+rVV10": -1.89, "rev-vdW-DF2": -1.56, "vdW-DF2": -1.12}, "agreement": "The 3 functionals agree on the sign. They span 0.77 eV, or 41% of r²SCAN+rVV10's value.", "log10_of_the_desorption_rate_per_s": {"about": "Only an estimate, which takes the binding energy for the barrier. Its prefactor of 1e16 per second is assumed, and could be off by two or three powers of ten. Each 0.1 eV of error in the energy is about another, and r²SCAN+rVV10 mostly binds too strongly, so the true rate is probably higher, and may lie outside the range. A reaction may come first.", "150 °C": {"r²SCAN+rVV10": -7, "range_over_the_functionals": [-7, 3]}, "300 °C": {"r²SCAN+rVV10": -1, "range_over_the_functionals": [-1, 6]}}, "in_r²SCAN+rVV10": {"geometry": {"about": "A bond here is a distance within 0.4 Å of the sum of two covalent radii, or 0.3 Å with H.", "binding": "Its Hf is bonded to 1 O of the surface; 1 of its Cl is bonded to 1 Mo of the surface; 1 of its Cl is bonded to 2 Mo of the surface.", "bonds_to_the_surface": {"adsorbate Hf (which had bonds to 10 C and 2 Cl) to surface O (which had bonds to 3 Mo)": {"ang": [2.15], "bond_index_ICOBI": [0.56]}, "adsorbate Cl (which had bonds to 1 Hf) to surface Mo (which had 1 O among its neighbours)": {"ang": [2.62, 2.66], "bond_index_ICOBI": [0.28, 0.24]}, "adsorbate Cl (which had bonds to 1 Hf) to surface Mo (which had 2 O among its neighbours)": {"ang": [2.72], "bond_index_ICOBI": [0.18]}}, "height_of_its_lowest_Cl_over_the_outermost_O_ang": 1.23, "its_most_changed_bonds_free_and_adsorbed_ang": {"Hf–Cl": [[2.395, 2.782], [2.396, 2.635]], "Hf–C": [[2.492, 2.555], [2.506, 2.547], [2.507, 2.547], [2.494, 2.531]]}, "largest_move_in_the_slab_but_for_H_ang": {"O": 0.21}, "shortest_distance_to_its_periodic_images_ang": 4.74}, "parts_of_the_energy_eV": {"straining_the_slab": 0.48, "straining_the_adsorbate": 1.47, "between_its_periodic_images_without_the_slab": 0.0, "joining_the_two_in_those_shapes": -3.84}, "rVV10's_term_within_the_whole_eV": -1.03, "bader_charges_e": {"net_on_the_adsorbate's_atoms": 0.13, "at_its_closest_bonds_before_and_after": {"adsorbate Hf (which had bonds to 10 C and 2 Cl)": [2.25, 2.3], "surface O (which had bonds to 3 Mo)": [-1.09, -1.25], "surface Mo (which had 1 O among its neighbours)": [0.37, 0.42], "adsorbate Cl (which had bonds to 1 Hf)": [-0.67, -0.65]}}, "dipole_of_the_free_adsorbate_debye": 4.33, "work_function_clean_and_covered_eV": [5.17, 3.52], "d_band_centre_of_the_clean_site_from_the_fermi_level_eV": {"Mo": -0.37}, "other_relaxed_structures": [{"binding": "1 of its Cl is bonded to 2 Mo of the surface; 1 of its Cl is bonded to 1 Mo of the surface.", "closest_bonds": ["adsorbate Cl (which had bonds to 1 Hf) to surface Mo (which had 1 O among its neighbours), 2.77 Å", "adsorbate Cl (which had bonds to 1 Hf) to surface Mo (which had 1 O among its neighbours), 2.81 Å"], "energy_from_the_same_zero_eV": -1.44}, {"binding": "It is split into C10H10ClHf (bonded to the surface's O) and Cl (bonded to the surface's Mo). Within the adsorbate 1 Hf–Cl bond opened. Within the slab 1 Mo–O bond opened.", "energy_from_the_same_zero_eV": -1.53}], "structure": {"about": "In Å, from the slab's nearest atom, with z along the outward normal.", "cell_ang": [[10.891, 0.0, 0.0], [-3.63, 10.268, 0.0], [0.0, 0.0, 29.0]], "adsorbate": ["Hf 0.01 0.10 2.14", "C -0.33 1.97 3.76", "C -0.96 2.39 2.56", "C -2.06 1.54 2.33", "C -2.14 0.62 3.41", "C -1.10 0.91 4.30", "H 0.54 2.43 4.20", "H -0.64 3.19 1.92", "H -2.74 1.58 1.49", "H -2.88 -0.16 3.52", "H -0.90 0.38 5.22", "C 2.33 -0.37 3.08", "C 1.43 -0.53 4.14", "C 0.57 -1.62 3.83", "C 1.00 -2.17 2.60", "C 2.07 -1.39 2.13", "H 3.09 0.39 3.00", "H 1.38 0.08 5.03", "H -0.23 -2.00 4.45", "H 0.56 -3.01 2.09", "H 2.62 -1.54 1.21", "Cl -1.85 -1.58 1.33", "Cl 1.79 1.95 1.08"], "nearest_atoms_of_the_slab": ["O 0.00 0.00 0.00", "O -1.03 2.55 -0.22", "O 0.80 -2.64 -0.21", "Mo -1.58 -0.94 -1.20", "Mo 3.04 1.64 -1.25", "Mo 0.45 1.64 -1.27", "Mo 1.30 -0.98 -1.31", "Mo -2.43 1.67 -1.40", "Mo 3.89 -0.86 -1.37", "O 4.52 2.54 -0.13", "O -1.92 5.09 -0.17", "Mo 2.23 -3.55 -1.31", "O -4.68 -2.63 -0.17", "Mo -0.50 4.17 -1.33", "O 5.35 -0.06 -0.16", "Mo 2.10 4.28 -1.38", "Mo -0.63 -3.47 -1.38", "Mo -4.14 -1.01 -1.29", "Mo -3.23 -3.57 -1.30", "Mo -5.02 1.57 -1.30", "O 3.54 5.07 -0.18", "Mo 4.82 -3.46 -1.35"]}}, "as_the_other_functionals_relaxed_it": {"rev-vdW-DF2": {"lattice_longer_by_percent": 0.1, "bond_from_its_Hf_to_O_ang": 2.17}, "vdW-DF2": {"lattice_longer_by_percent": 2.7, "binding": "Its Hf is bonded to 1 O of the surface; 2 of its Cl are each bonded to 1 Mo of the surface.", "bond_from_its_Hf_to_O_ang": 2.21}}, "orbital_levels_from_the_vacuum_eV": {"about": "An empty level within 1.2 eV of the vacuum is left out.", "r²SCAN+rVV10": {"free_adsorbate": {"highest_filled": -6.08, "lowest_empty": -2.2}}}, "runs_below": "They are those on the slab with its adsorbate, and any that ran out of memory. The references' had like inputs, and are left out with their warnings. The first steps were stopped after six on purpose, which the DFT code can call a failure.", "run_times": ["relaxations with a learned potential, and not DFT (95 atoms): 42 s on one shared H100.", "search for poses with the learned potential PET-MAD-S 1.6.0 and D3, 2 runs (95 atoms): 1,296 s each on 16 vCPUs (AMD EPYC).", "r²SCAN+rVV10 first steps from several poses in the DFT code, 4 runs (95 atoms): 1,534 to 2,800 s each on 8 vCPUs (AMD EPYC, Intel Xeon).", "r²SCAN+rVV10 relaxation, 6 runs (95 atoms): 192 to 6,077 s each on 8 vCPUs (AMD EPYC, Intel Xeon).", "r²SCAN+rVV10 single point, 3 runs (95 atoms): 208 to 471 s each on 16 vCPUs (AMD EPYC).", "run in the DFT code that needed more memory, 2 runs: 138 to 353 s each on 8 vCPUs (AMD EPYC).", "rev-vdW-DF2 relaxation (95 atoms): 770 s on 8 vCPUs (AMD EPYC).", "rev-vdW-DF2 single point (95 atoms): 94 s on 16 vCPUs (AMD EPYC).", "vdW-DF2 relaxation (95 atoms): 671 s on 16 vCPUs (AMD EPYC).", "vdW-DF2 single point (95 atoms): 104 s on 16 vCPUs (AMD EPYC)."]}